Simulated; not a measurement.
{"formula": "La3Rh2", "space_group": "R-3", "property": "phonon-limited electrical resistivity", "method": {"name": "An attempt at harmonic phonons and their coupling to the electrons by linear response in r²SCAN, without spin–orbit coupling, and then at the Boltzmann equation, whose result our own script scales to the converged plasma energy", "program": "dft", "known_error": "In our tests it gave 0.35 to 1.6 times the measured resistivities of 37 compounds, and typically 0.85 times."}, "caution": "Some of these results are doubtful; see the notes after them.", "structure": {"cell": {"a": 8.961, "c": 17.165}, "sites": [["La", "3a", 0, 0, 0], ["La", "6c", 0, 0, 0.2023], ["La", "18f", 0.0186, 0.2647, 0.593], ["Rh", "18f", 0.0196, 0.6141, 0.5709]], "relaxed_in": "r²SCAN", "starting_structure": "a calculated one from the Materials Project"}, "values": {"resistivity_300K_microohm_cm": null}, "ground_state": {"method": "r²SCAN", "program": "dft", "energy_above_hull_meV_per_atom": 18, "magnetic_order": "ferromagnetic", "kind_of_order_is_decided_in_this_method": false}, "notes_on_the_results": {"notes": ["No value is given. The ground state has moments, which a run in PBEsol didn't keep, and this calculation is of the crystal without them.", "The run's numbers follow all the same. They may be far off.", "The DFT code relaxed the crystal again in r²SCAN, where its volume is 0.2% smaller. Linear response gave its harmonic phonons and their coupling to the electrons, on a mesh that stands for a supercell 12 Å wide. The electrons' smearing of 0.4 eV, with which the phonons were calculated, can hide a weak charge-density wave. For the sums over the Fermi surface, the phonons and their coupling were interpolated onto a much denser mesh.", "By the Boltzmann equation, phonons give a perfect crystal 234 μΩ cm at 300 K, as the inverse of its mean conductivity. It is 278 in the plane of a and b, and 178 along c.", "Carriers, in r²SCAN: a plasma energy of 2.18 eV, 0.71 states per eV per atom at the Fermi level, and a root mean square speed of 0.26 × 10⁶ m/s. The plasma energy is a root mean square over directions. It is 1.97 in the plane of a and b, and 2.55 along c.", "Scattering: λ = 0.93, and λ_tr = 0.91 with each collision counted by how much it turns the current. Half of λ_tr comes from phonons under 6.4 meV. The lifetime, by Drude's formula, is 4.40 fs.", "In μΩ cm, the resistivity is 1207 λ_tr over the square of the plasma energy in eV, times 0.99 for how fully 300 K excites the phonons, and times 1.02 for the rest: the current favours the states that scatter least, and the bands change within kT of the Fermi level. With only the temperature and the phonons' excitation changed, as in Ziman's formula, it rises by 0.338% per K at 300 K, and falls to 54.3 μΩ cm at 77 K, where that formula errs high. Half of the resistivity at 77 K comes from phonons under 6.2 meV.", "The mean free path, weighted by the current, is 1.43 nm. That is so short that a real crystal's resistivity would begin to saturate, below this value. A square wire 8 nm wide along c, the best of three directions at right angles, would have 202 μΩ cm, if its walls scatter every electron diffusely. Wires in other directions may differ: in our two tests on cubic metals, they gave up to 7% more in NiAl, and about twice as much in ReO₃.", "By Drude's formula, the resistivity is scaled from the plasma energy on the Fermi surface's mesh to the converged one. The mean free path isn't scaled, and its change with the mesh isn't given. With an eighth of the points on the mesh for the Fermi surface, the resistivity comes out within 1%, and the wire's differs by under 1%. The full mesh's density of states is within 3% of the converged one. The phonons' own mesh wasn't refined. At q = (0, 0, 1.5) and q = (0.5, 0, 0.5) in the reciprocal axes of the cell that is given, where a distortion would double the primitive cell, the phonons are merely interpolated, so an instability there could be missed.", "The remaining notes are on the crystal's structure and ground state.", "The magnetic order is undecided, since the lowest states are too close to rank with confidence. DFT often gives a metal weak moments that the real one lacks, so this one's may not be real."]}, "run_times": {"this_property": ["r²SCAN single point (15 atoms, 3×3×3 k-mesh): 15 s on 4 vCPUs (Intel Xeon).", "r²SCAN single point (15 atoms, 324 k-points): 23 s on 16 vCPUs (AMD EPYC).", "r²SCAN relaxation (15 atoms, 5×5×5 k-mesh, 5 steps): 16 s on 16 vCPUs (AMD EPYC).", "r²SCAN DFPT electron–phonon coupling with its ground state, Boltzmann resistivity and Eliashberg equations (15 atoms, 108 k-points, 4-point q-mesh, 2,048-point fine k- and q-mesh): 2.8 h on 60 vCPUs (Intel Xeon).", "Together these used 168 vCPU-hours."]}}